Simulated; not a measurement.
{"formula": "Tl3SmBi2Se6", "space_group": "C2/m", "property": "effective masses", "method": {"name": "r²SCAN+rVV10 without spin–orbit coupling or phonons, as the bare bands' conductivity masses, averaged over each edge's carriers at 300 K", "program": "Our DFT code and BoltzTraP2 26.3.1", "known_error": "We have no test with 4f electrons in the core, and in our tests on two lead chalcogenides, of whose gaps spin–orbit coupling takes much, masses without it were about four times the measured ones or more."}, "notes": ["A carrier's mass is the harmonic mean over directions.", "The distance to the next band is the least at one k-point, among the states within 0.1 eV of the edge.", "Spin–orbit coupling on its heavy atoms can change the masses markedly.", "Real 4f levels, which are left out, can lie within the gap, and then take the place of a band edge.", "Coordinates of k are in the reciprocal axes of the conventional cell.", "The remaining notes are on the crystal's structure and ground state.", "Sm is calculated as trivalent, with its 4f electrons held in the core, so their moment and levels are left out. Its PAW file is pslibrary's, regenerated with an added f projector that was set by agreement with VASP.", "Sm's empty 4f level may really lie below the conduction band, and narrow the gap.", "Without spin–orbit coupling, the gap in r²SCAN+rVV10 of a compound of Pb, Bi or Po can be far wider than the real one, as it is in PbTe and Bi₂Te₃.", "With spin–orbit coupling a gap in r²SCAN+rVV10 is usually too narrow, so it needn't be nearer the real one than the gap without.", "The ground state's values with spin–orbit coupling are our DFT code's without it, plus the changes that VASP finds in r²SCAN, since our DFT code can't add it with our PAW files that hold 4f electrons in the core."], "caution": "Some of these results are doubtful; see the notes after them.", "structure": {"cell": {"a": 7.348, "b": 12.726, "c": 7.972, "beta": 107.9}, "sites": [["Tl", "2a", 0, 0, 0], ["Tl", "4g", 0, 0.3339, 0], ["Sm", "2d", 0, 0.5, 0.5], ["Bi", "4h", 0, 0.1665, 0.5], ["Se", "4i", 0.2399, 0, 0.7142], ["Se", "8j", 0.2377, 0.3343, 0.7157]], "relaxed_in": "r²SCAN+rVV10", "starting_structure": "a calculated one from the Alexandria database"}, "values": {"electron_mass_mₑ": 0.24, "electron_masses_by_direction_mₑ": {"at 12° from [10−1]": 0.15, "along b": 0.31, "at 17° from [101]": 0.4}, "electron_density_of_states_mass_mₑ": 0.26, "effective_density_of_conduction_states_at_300_K_per_cm3": 3.3e+18, "conduction_bottom_at": "zone-boundary point k = (0, 1, 0)", "distance_to_the_next_conduction_band_eV": 0.77, "hole_mass_mₑ": 0.84, "hole_masses_by_direction_mₑ": {"at 2° from c": 0.58, "at 2° from the normal to the bc plane": 0.95, "along b": 1.3}, "hole_density_of_states_mass_mₑ": 1.0, "effective_density_of_valence_states_at_300_K_per_cm3": 2.6e+19, "valence_top_at": "zone-boundary point k = (0, 0, 0.5)", "distance_to_the_next_valence_band_eV": 0.75}, "ground_state": {"method": "r²SCAN+rVV10", "program": "our DFT code", "energy_above_hull_meV_per_atom": 3, "magnetic_order_without_4f_moments": "none"}, "notes_on_the_results": {"notes": ["Spin–orbit coupling, which is left out, may take much of so narrow a gap or invert it, which would make these masses false.", "The remaining notes are on the crystal's structure and ground state.", "The ground state's band edges weren't searched for again with spin–orbit coupling, so its gap with that may be too wide."]}, "run_times": {"this_property": ["Our DFT code, r²SCAN+rVV10 single point with band energies, 6 runs (12 atoms, 3×3×3 k-mesh): from 11 s (bands at 263 k-points) to 36 s (bands at 247 k-points) on 16 vCPUs, summing to 2.1 min.", "BoltzTraP2, band interpolation and Boltzmann transport (12 atoms, 2 bands, 747 irreducible k-points): 19 s on 4 vCPUs (AMD EPYC).", "Together these used 35 vCPU-minutes."]}}